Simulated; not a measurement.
{"formula": "AgMg2GaTe4", "space_group": "I-42m", "property": "core-level shift in X-ray photoemission", "of": {"line": "Ga 2p", "reference": "gallium, in space group 64"}, "method": {"name": "r²SCAN without spin–orbit coupling, with a core electron taken out of one atom in a supercell of 64 atoms, and the valence electrons relaxed (ΔSCF). Our own script subtracts the reference crystal's result", "program": "VASP 6.6.1, with our DFT code and pydefect 0.10.1 for a charged supercell's images", "known_error": "In our tests on 31 lines of mostly covalent crystals with a gap and no oxygen or halogen, it missed the measured shifts by 0.3 eV on average, usually too high, and by about 0.9 in diamond, AlN and ZnS, while in ionic oxides most shifts were about 1 eV too high."}, "notes": ["The hole leaves the supercell charged. The screening part includes a correction of +0.24 eV for its periodic images, with the electrons' permittivity of 6.6 to 6.8 that our DFT code gives in r²SCAN.", "Counted from the valence band's top, as the known error's measurements of such crystals are too, a shift tells as much of that top as of the atom's charge. Counted from the Fermi level, as most spectra are, the line would lie higher by up to that top's real distance from the conduction band. The top is r²SCAN's, whose error differs between kinds of state, so a small shift between two crystals with unlike tops may be the functional's.", "If the valence band's top is mainly of the p states of Te, spin–orbit coupling would raise it, and the shift with it, by tenths of an eV.", "A positive shift is a higher binding energy than the reference's. The initial-state part is from the level's depth in the ground state, and the screening part is positive where the hole is screened less well than in the reference. Satellites, vibrations and surfaces are left out.", "The level's depth is from the crystal's own cell, and the screening part from two runs of the supercell with the same settings, with the hole and without. There the hole's atom is a species of its own, and the others may have softer PAW files.", "The reference was calculated at its measured structure.", "The remaining notes are on the crystal's structure and ground state.", "r²SCAN+rVV10 puts Cu's and Ag's filled d levels too high, so such a compound's gap is typically 0.6 to 1.1 eV too narrow, and can close.", "With spin–orbit coupling a gap in r²SCAN+rVV10 is usually too narrow, so it needn't be nearer the real one than the gap without."], "values": {"binding_energy_from_the_valence_band_top_eV": 1116.86, "binding_energy_shift_eV": 0.46, "initial_state_part_eV": -0.31, "screening_part_eV": 0.77, "counted_from": "the valence band's top", "reference_counted_from": "the Fermi level"}, "structure": {"cell": {"a": 6.403, "c": 12.398}, "sites": [["Ag", "2a", 0, 0, 0], ["Mg", "4d", 0, 0.5, 0.25], ["Ga", "2b", 0, 0, 0.5], ["Te", "8i", 0.2383, 0.2383, 0.3792]], "relaxed_in": "r²SCAN+rVV10", "starting_structure": "a calculated one from the Alexandria database"}, "ground_state": {"method": "r²SCAN+rVV10", "program": "our DFT code", "energy_above_hull_meV_per_atom": 15, "magnetic_order": "none"}, "run_times": {"this_property": ["Our DFT code, r²SCAN DFPT permittivity and Born charges with their ground state (8 atoms, 75 k-points, 7×7×7 k-mesh for the density and further k-points of its own for the field's response): 52 s on 16 vCPUs (Intel Xeon).", "pydefect, image-charge correction: 2 s on 4 vCPUs (Intel Xeon).", "Its runs, timed or not, include those on its reference."]}}